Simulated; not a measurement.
{"formula": "LiBr", "space_group": "Fm-3m", "property": "the electronic and static permittivities, Born charges and optical vibrations at Γ", "method": {"name": "the dielectric response, starting from the crystal as relaxed in PBEsol", "program": "our DFT code", "run_in": "PBEsol", "as_run": ["Our DFT code calculated the response to a field and the vibrations at Γ by perturbation theory in PBEsol, for the relaxed crystal."], "by_quantity": ["birefringence: PBEsol, of the electrons alone, at long wavelengths; in size", "refractive index: PBEsol, of the electrons alone, at long wavelengths"], "in_general": "Perturbation theory gives the electronic permittivity and, except in most magnets, the Born charges. Where it can't take the ground state's functional, another stands in. Harmonic vibrations give the ions' part. Against measurements, r²SCAN's electronic permittivity was typically 5% off (HSE06's 2%), at worst 31% high or 66% low, and the top frequency 3%. Across 120 crystals, r²SCAN's static permittivity was typically 4% off below 20, and 21% above. Our DFT code gives the electrons' response and force constants. A repeat uses VASP. Our own scripts take slopes where runs give only forces or Berry phases, impose symmetry and sum rules, find the modes, and apply Gonze and Lee's formulas."}, "notes": ["Our DFT code calculated the response to a field and the vibrations at Γ by perturbation theory in PBEsol, for the relaxed crystal."], "structure": {"cell": {"a": 5.413}, "sites": [["Li", "4a", 0, 0, 0], ["Br", "4b", 0.5, 0.5, 0.5]], "relaxed_in": "PBEsol", "starting_structure": "a measured one from the Crystallography Open Database"}, "values": {"electronic_permittivity": 3.56, "static_permittivity": 12.7, "refractive_index": 1.888, "birefringence": 0, "lowest_optical_vibration_at_Γ_in_cm⁻¹": 179, "highest_vibration_at_Γ_without_the_longitudinal_shift_in_cm⁻¹": 179, "highest_vibration_at_Γ_with_the_longitudinal_shift_in_cm⁻¹": 337}, "notes_on_the_results": {"notes": ["Electronic permittivity ε∞, with the ions held: 3.56. Well below the gap and above the vibrations, the mean gives a refractive index of 1.888.", "Born charges in e, as means over directions: Li +1.22, Br −1.22.", "Static permittivity, with the ions free and the cell held: 12.7. The ions' part comes from the vibration at 179 cm⁻¹, whose kinetic energy is 92% Li.", "Optical vibrations at Γ, without the longitudinal shift, in cm⁻¹: 179* (×3). Those marked * are infrared-active. With the field that a long polar wave brings, the highest frequency in any direction is 337 cm⁻¹."]}, "run_times": {"this_calculation": ["Our DFT code, PBEsol DFPT Γ-point phonons, permittivity and Born charges with their ground state (2 atoms, 6×6×6 k-mesh, 6×6×6 k-mesh for the field's response in a reduced basis): 4 s on 4 vCPUs (Intel Xeon)."]}}